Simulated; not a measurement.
{"formula": "MgPdCu2", "space_group": "P4/mmm", "property": "relaxed structure and formation energy", "method": {"name": "r²SCAN", "program": "dft", "known_error": "On alloys and other crystals with few anions or none in our tests, it missed measured formation enthalpies by 0.05 eV per atom and volumes by 1.5% on average. Its competing phases and elements may have used any of our builds. Put on one zero, their energies agreed within 0.13 meV per atom in nine of ten, but about one magnetic run in fifty ended in another state."}, "notes": ["A learned potential took the relaxation's first steps, and DFT finished it. No distortion of lower symmetry was looked for, except any that an order of spins or orbitals brings, so the crystal may be unstable against one.", "The hull is built from a list of measured and predicted phases of these elements, in the same method. Most of those were relaxed by a learned potential and then loosely by DFT, which in a few left the potential's cell as it was.", "In our tests the cohesive energies of 22 transition metals missed by 0.4 eV per atom on average, and a compound carries its elements' errors in proportion.", "The states at the Fermi level are averaged over about 0.1 eV.", "The formation energy is relative to hcp Mg, fcc Pd (ferromagnetic in r²SCAN, unlike the real metal; the moments lower that metal by about 10 meV per Pd atom) and fcc Cu."], "values": {"formation_energy_eV_per_atom": -0.295, "energy_above_hull_meV_per_atom": 64, "cohesive_energy_eV_per_atom": 3.7, "band_gap_eV": 0.0, "states_at_fermi_level_per_eV_per_atom": 0.2, "unenhanced_sommerfeld_coefficient_mJ_per_K2_per_mol_of_atoms": 0.48, "density_g_per_cm3": 7.91, "volume_Å3_per_atom": 13.54, "magnetic_order": "none", "dimensions_of_bonding": 3, "is_polar": false, "nearest_neighbours_Å": {"Cu–Cu": 2.64, "Mg–Pd": 2.64}, "neighbours": {"Mg": "4 Pd at 2.64 Å and 8 Cu at 2.69 Å [cuboctahedron]", "Pd": "4 Mg at 2.64 Å and 8 Cu at 2.69 Å [cuboctahedron]", "Cu": "4 Cu at 2.64 Å, 4 Mg at 2.69 Å and 4 Pd at 2.69 Å [cuboctahedron]"}, "shortest_distances_of_other_pairs_Å": {"Mg–Mg": 3.74, "Pd–Pd": 3.74}, "lowest_mixture_of_other_formulas": [{"formula": "MgPd", "space_group": "Pm-3m", "share_of_atoms": 0.5, "formation_energy_eV_per_atom": -0.717, "structure_is_from": "the Materials Project"}, {"formula": "Cu", "share_of_atoms": 0.5}], "energy_above_that_mixture_meV_per_atom": 64}, "structure": {"cell": {"a": 3.741, "c": 3.869}, "sites": [["Mg", "1a", 0, 0, 0], ["Pd", "1c", 0.5, 0.5, 0], ["Cu", "2e", 0, 0.5, 0.5]], "relaxed_in": "r²SCAN", "before_relaxation": {"source": "a calculated one from the Alexandria database", "space_group": "P4/mmm", "cell": {"a": 3.803, "c": 3.886}, "sites": [["Mg", "1a", 0, 0, 0], ["Pd", "1c", 0.5, 0.5, 0], ["Cu", "2e", 0, 0.5, 0.5]]}}, "notes_on_the_results": {"notes": ["Another structure of this formula, one built by analogy in space group Fm-3m, lies 84 meV per atom above the crystal.", "No lower state came from starting with parallel spins."]}, "run_times": {"relaxation_and_ground_state": ["The learned potential PET-MAD, first guess at the structure, which DFT may not use (4 atoms): 11 s on 4 vCPUs (AMD EPYC).", "r²SCAN single point, 4 runs (4 atoms): from 5 s (588 k-points, light settings) to 8 s (588 k-points, spin-polarised, light settings) on 4 vCPUs (AMD EPYC), summing to 26 s.", "r²SCAN relaxation (4 atoms, 686 k-points, 5 steps): 11 s on 4 vCPUs (AMD EPYC).", "r²SCAN relaxation (4 atoms, 3,920 k-points, 6 steps): 15 s on 16 vCPUs (AMD EPYC).", "r²SCAN single point with band energies (4 atoms, 810 k-points, bands at 354 k-points): 10 s on 4 vCPUs (AMD EPYC).", "Together these used 7.9 vCPU-minutes."]}}